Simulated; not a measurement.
{"formula": "Nd4Os6O19", "space_group": "I23", "property": "a calculation that gave no result", "of": {"calculation": "a fit to the energies of spin orders", "settings": {"transition": "Curie"}}, "method": {"name": "a fit to the energies of spin orders, for the crystal as relaxed in r²SCAN", "program": "Our DFT code for the ground state"}, "notes": ["The remaining notes are on the crystal's structure and ground state.", "Nd is calculated as trivalent, with its 4f electrons held in the core, so their moment and levels are left out. Its PAW file is pslibrary's, regenerated with an added f projector that was set by agreement with VASP.", "The ground state's band edges weren't searched for again with spin–orbit coupling, so its gap with that may be too wide. The ground state's two gaps alone don't show whether spin–orbit coupling has inverted the bands.", "The ground state's values with spin–orbit coupling are our DFT code's without it, plus the changes that VASP finds in r²SCAN, since our DFT code can't add it with our PAW files that hold 4f electrons in the core.", "The magnetic orders were compared without spin–orbit coupling, which is strong on Os, and can change which is lowest.", "r²SCAN can choose the wrong magnetic order, or give one to a crystal that really has none."], "caution": "The crystal's structure or ground state is in some doubt; see the notes after the results.", "structure": {"cell": {"a": 8.961}, "sites": [["Nd", "8c", 0.1581, 0.1581, 0.1581], ["Os", "12e", 0.3644, 0.5, 0], ["O", "2a", 0, 0, 0], ["O", "12d", 0.3211, 0, 0], ["O", "24f", 0.0267, 0.3406, 0.7179]], "relaxed_in": "r²SCAN", "starting_structure": "a measured one from the Crystallography Open Database"}, "ground_state": {"method": "r²SCAN", "program": "our DFT code", "energy_above_hull_meV_per_atom": 2, "magnetic_order_without_4f_moments": "ferrimagnetic", "kind_of_order_is_decided_in_this_method": false}, "notes_on_the_results": {"notes": ["Like atoms have unlike moments in this crystal, so its orders don't differ by their spins' directions alone.", "The remaining notes are on the crystal's structure and ground state.", "The magnetic order is undecided, since the lowest states are too close to rank with confidence.", "In its magnetic order, a distortion shifts atoms by up to 0.02 Å, which is averaged out in the structure that is given.", "Without a U, the gap in r²SCAN of a compound with moments on an open d shell can be several times too narrow."]}}